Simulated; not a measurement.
{"formula": "Cs2KEuCl6", "space_group": "Fm-3m", "property": "band gap", "method": {"name": "HSE06, without phonons or spin–orbit coupling", "program": "dft", "known_error": "We have no test on trivalent europium, whose empty 4f level may set the gap, and in our tests on three chalcogenides of divalent europium, whose gaps start from 4f levels, HSE06 was 1 to 1.5 eV narrower than the measured gap."}, "notes": ["The least direct gap is taken within one spin.", "HSE06 with spin–orbit coupling isn't set up here for magnets.", "Spin–orbit coupling, which is left out, splits a partly filled f shell, and may change this gap markedly.", "The remaining notes are on the crystal's structure and ground state.", "r²SCAN puts Eu's filled 4f levels too high, which narrows the gap of a compound of divalent Eu or closes it, and its volume can be 5% too small. It also binds trivalent Eu too weakly, by about 0.6 eV for each Eu atom beyond its usual error, in our test against measurement.", "r²SCAN+rVV10 can choose the wrong magnetic order, or give one to a crystal that really has none."], "caution": "The crystal's structure or ground state is in some doubt; see the notes after the results.", "structure": {"cell": {"a": 11.167}, "sites": [["Cs", "8c", 0.25, 0.25, 0.25], ["K", "4a", 0, 0, 0], ["Eu", "4b", 0.5, 0.5, 0.5], ["Cl", "24e", 0.2617, 0, 0]], "relaxed_in": "r²SCAN+rVV10", "starting_structure": "a calculated one from the Materials Project"}, "values": {"band_gap_eV": 2.75, "gap_type": "indirect", "valence_top_at": "Γ", "conduction_bottom_at": "L", "least_direct_gap_eV": 2.8, "least_direct_gap_at": "X", "band_gap_with_spin_orbit_eV": null}, "ground_state": {"method": "r²SCAN+rVV10", "program": "dft", "energy_above_hull_meV_per_atom": 24, "band_gap_eV": 0.52, "magnetic_order": "ferromagnetic", "kind_of_order_is_decided_in_this_method": false}, "notes_on_the_results": {"notes": ["Both edges belong to the majority spin.", "The remaining notes are on the crystal's structure and ground state.", "Its Eu has a moment of about 6 μB, which marks it as trivalent, or nearly so. The real trivalent ion has no moment in its ground state, since its orbital moment, which is left out here, cancels its spin. r²SCAN+rVV10 also puts its one empty majority-spin 4f level at or just above the Fermi level, which closes any real gap or makes it far too narrow.", "The magnetic order is undecided, since the lowest states are too close to rank with confidence. The spins lie 7.9 Å or more apart and hardly couple, so they would be paramagnetic at all but the lowest temperatures.", "A distortion to a lower symmetry strains the crystal by up to 0.6% and shifts atoms by up to 0.04 Å, which is averaged out in the structure that is given."]}, "run_times": {"this_property": ["HSE06 single point with band energies (10 atoms, 3×3×3 k-mesh, bands at 4 k-points, spin-polarised): 41 s on 16 vCPUs (Intel Xeon)."]}}